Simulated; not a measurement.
{"formula": "RbTmZnTe3", "space_group": "Cmcm", "property": "band gap", "method": {"name": "HSE06, without phonons or spin–orbit coupling, but for the values that name the coupling", "program": "our DFT code", "known_error": "In our tests on six semiconductors with 4f electrons in the core, HSE06's gap was narrower than the measured one, mostly an edge of absorption, by 0.35 eV on average and by up to 0.6."}, "notes": ["Real 4f levels can lie within the gap, and absorb light below it.", "Coordinates of k are in the reciprocal axes of the conventional cell.", "The remaining notes are on the crystal's structure and ground state.", "Tm is calculated as trivalent, with its 4f electrons held in the core, so their moment and levels are left out. Its PAW file is pslibrary's, regenerated with an added f projector that was set by agreement with VASP.", "Tm's empty 4f level may really lie below the conduction band, and narrow the gap.", "The ground state's values with spin–orbit coupling are our DFT code's without it, plus the changes that VASP finds in r²SCAN, since our DFT code can't add it with our PAW files that hold 4f electrons in the core."], "caution": "The crystal's structure or ground state is in some doubt; see the notes after the results.", "values": {"band_gap_eV": 2.09, "gap_type": "direct", "valence_top_at": "Γ", "conduction_bottom_at": "Γ", "least_direct_gap_eV": 2.09, "band_gap_with_spin_orbit_eV": 1.86, "least_direct_gap_with_spin_orbit_eV": 1.86}, "structure": {"cell": {"a": 4.336, "b": 15.971, "c": 11.477}, "sites": [["Rb", "4c", 0, 0.2518, 0.25], ["Tm", "4a", 0, 0, 0], ["Zn", "4c", 0, 0.5389, 0.25], ["Te", "4c", 0, 0.9359, 0.25], ["Te", "8f", 0, 0.3729, 0.5567]], "relaxed_in": "r²SCAN+rVV10", "starting_structure": "a calculated one from the Open Quantum Materials Database"}, "ground_state": {"method": "r²SCAN+rVV10", "program": "our DFT code", "energy_above_hull_meV_per_atom": 0, "band_gap_eV": 1.7, "band_gap_with_spin_orbit_eV": 1.47, "magnetic_order_without_4f_moments": "none"}, "notes_on_the_results": {"notes": ["The conduction bands are as low at the zone-boundary point k = (0, 1, 0), to within 0.01 eV.", "The gap with spin–orbit coupling is HSE06's, less the 0.23 eV that the coupling takes from the gap in VASP's r²SCAN on this structure. That is only an estimate, and may be too wide, since VASP's band edges weren't searched for. The least direct gap with it is estimated in the same way. The coupling can't be added in our DFT code, since our PAW files with 4f electrons in the core are only scalar-relativistic.", "The remaining notes are on the crystal's structure and ground state.", "The ground state's band edges weren't searched for again with spin–orbit coupling, so its gap with that may be too wide."]}, "run_times": {"this_property": ["Our DFT code, HSE06 single point with band energies (12 atoms, 24 k-points, bands at 3 k-points): 2.0 min on 16 vCPUs (Intel Xeon)."]}}